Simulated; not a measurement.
{"conductor": "Mo (bcc)", "boundary": "Σ3 (77-2)/(1 1 10)[1-10] asymmetric tilt boundary", "disorientation_deg": 60.0, "series": ["The resistance of grain boundaries in Mo (bcc): the misorientation of the (111) twin, on other planes through [1-10]", "The resistance of the Σ3 (77-2)/(1 1 10)[1-10] asymmetric tilt boundary in cubic conductors"], "method": "Landauer transmission at zero bias between two semi-infinite perfect crystals, from plane-wave PAW DFT in our DFT code, in r²SCAN, PBEsol and LAK (the meta-GGA of Lebeda, Aschebrock and Kümmel), all on one structure. The junction's potential comes from a slab of 159 atoms, with about 15 Å or more of each crystal, k-points that span 38 Å or more, a Gaussian smearing of 0.1 eV and no search for lower electronic states. The program then solved that slab again with Fermi–Dirac occupations at 300 K, on k-points that it chose for an error of 1% in the resistance (120 inequivalent ones in r²SCAN, where the table of runs counts the first run's). Each crystal's potential comes from a bulk run of its own. The plane waves fade out smoothly around 450 eV in r²SCAN, 300 eV in PBEsol and 570 eV in LAK. The conductance per area, G, is averaged over the electrons' energies at 300 K, with the atoms at rest, and is summed over 406 inequivalent k-points in r²SCAN, which the program refined. With G₁ and G₂ the perfect crystals' ballistic conductances, the specific resistance is 1/G − (1/G₁ + 1/G₂)/2, a formula that takes the arriving electrons' directions to be randomised. 1 fΩ m² is 10⁻¹⁵ Ω m².", "structure_found_by": "The clean boundary is flat, ordered and at 0 K. 828 trials on interatomic potentials, ranked by the learned potential PET-MAD, proposed its forms. r²SCAN relaxed the best in a periodic bicrystal, whose boundaries are about 13 Å apart, and this is the lowest that ended soundly, or the simplest that ties with it. It was then set between two perfect crystals at r²SCAN's lattice, which were held at the offset of that bicrystal's grains, and r²SCAN relaxed the 20 Å between them again, in a slab with about 7 Å or more of each.", "tests": "On 15 ordered grain boundaries in 11 conductors, 25 Å of each crystal in the slab changed the resistance by at most 0.5%. Relaxing a region about 10 Å thicker around each of those boundaries changed its resistance by at most 2%. As a second code, SIESTA with TBtrans repeated 200 of our smaller ordered boundaries in PBEsol, on the same structures and by the same formula. Of those, 95 had a guest, and 183 were drawn at random. It gave no result on 2 more. Our DFT code's whole resistance differed from SIESTA's by a median 1.3%, and by at most 20%.", "lab_check": "This method missed its lab check. As a share of what measured polycrystals show for each boundary crossed, which is itself uncertain by up to twofold, the median resistance of clean coincidence boundaries was about 90% in Al, 20% in Cu and 20% in Ni. Against less certain measurements it was about 50% in Au and 80% in Mo. Aluminium's coherent twin resisted 9 times as much as in its one measurement, in each of two programs. Earlier studies by this method missed too, as real boundaries in bulk metals resisted more than the calculated ones.", "doubts": ["Some of these results are doubtful; see the notes after them."], "results": {"r²SCAN": {"specific_resistance_fOhm_m2": 0.92, "conductance_per_fOhm_m2": 0.5721, "perfect_crystal's_ballistic_conductance_per_fOhm_m2": {"lower grain": 1.18, "upper grain": 1.24}, "percent_of_channels_reflected": {"lower grain": 51.5, "upper grain": 53.8}, "percent_that_must_reflect_for_want_of_a_channel_at_the_same_wavevector_of_this_cell": {"lower grain": 8.0, "upper grain": 13.0}, "program's_estimate_of_the_k_sum's_error_in_the_conductance_percent": 0.7}, "PBEsol": {"specific_resistance_fOhm_m2": 0.892, "conductance_per_fOhm_m2": 0.59, "perfect_crystal's_ballistic_conductance_per_fOhm_m2": {"lower grain": 1.22, "upper grain": 1.27}, "percent_of_channels_reflected": {"lower grain": 51.6, "upper grain": 53.7}, "percent_that_must_reflect_for_want_of_a_channel_at_the_same_wavevector_of_this_cell": {"lower grain": 9.0, "upper grain": 13.0}, "program's_estimate_of_the_k_sum's_error_in_the_conductance_percent": 0.7}, "LAK": {"specific_resistance_fOhm_m2": 0.955, "conductance_per_fOhm_m2": 0.5512, "perfect_crystal's_ballistic_conductance_per_fOhm_m2": {"lower grain": 1.13, "upper grain": 1.2}, "percent_of_channels_reflected": {"lower grain": 51.3, "upper grain": 53.9}, "percent_that_must_reflect_for_want_of_a_channel_at_the_same_wavevector_of_this_cell": {"lower grain": 8.0, "upper grain": 13.0}, "program's_estimate_of_the_k_sum's_error_in_the_conductance_percent": 0.8}}, "range_across_methods_as_percent_of_their_mean": 6.7, "resistivity_that_one_such_boundary_across_a_line_every_10_nm_would_add_uOhm_cm": {"r²SCAN": 9.2, "PBEsol": 8.92, "LAK": 9.55}, "copper_calculated_likewise": {"boundary": "Σ5 (210)[001] symmetric tilt boundary", "specific_resistance_fOhm_m2": {"r²SCAN": 0.142, "PBEsol": 0.14, "LAK": 0.146}, "this_boundary's_over_that": {"r²SCAN": 6.5, "PBEsol": 6.4, "LAK": 6.5}}, "the_boundary": {"about": "In r²SCAN, for the clean boundary in the periodic bicrystal. A bond joins atoms within 3.8 Å. An atom is disturbed if its neighbours lie, as a root mean square, over a tenth of the shortest bond from their places in either grain.", "lattice_constants_A": [3.151, 3.151, 3.151], "energy_J_m2": 1.558, "excess_volume_A3_per_A2": 0.18, "repeat's_area_A2": 50.1, "the_boundary's_plane_is": "no mirror or glide plane", "disturbed_atoms_per_nm2": 31.9, "net_bonds_missing_per_nm2": 16.0, "shortest_distances_A": {"bicrystal": {"Mo–Mo": 2.46}, "bulk": {"Mo–Mo": 2.73}}}, "its_electrons": {"method": "r²SCAN", "percent_reflected_at_0.15_eV_below_the_Fermi_level_at_it_and_0.15_eV_above": [52, 53, 54], "least_and_most_Bader_charge_e": {"between_the_crystals": {"Mo": [-0.21, 0.08]}, "in_the_lower_crystal": {"Mo": 0.01}}}, "structure": {"repeat_in_the_plane_A": [[4.4559, 0.0, 0.0], [0.0, 11.2505, 0.0]], "lower_crystal": {"fills_the_heights_below_A": 3.833, "vectors_A": [[-4.4559, 0.0, 0.0], [0.0, -11.2505, 0.0], [2.2279, 1.5442, 0.312]], "atoms_A": [["Mo", 1.114, 4.853, 6.796]]}, "atoms_between_A": [["Mo", 3.342, 2.208, 3.988], ["Mo", 1.114, 3.747, 4.306], ["Mo", 3.342, 5.285, 4.612], ["Mo", 1.114, 6.831, 4.923], ["Mo", 3.342, 8.369, 5.231], ["Mo", 1.114, 9.914, 5.547], ["Mo", 3.342, 0.209, 5.858], ["Mo", 1.114, 1.75, 6.172], ["Mo", 3.342, 3.297, 6.487], ["Mo", 1.114, 4.846, 6.796], ["Mo", 3.342, 6.387, 7.113], ["Mo", 1.114, 7.93, 7.429], ["Mo", 3.342, 9.476, 7.742], ["Mo", 1.114, 11.027, 8.034], ["Mo", 3.342, 1.314, 8.356], ["Mo", 1.114, 2.867, 8.665], ["Mo", 3.342, 4.41, 8.959], ["Mo", 1.114, 5.951, 9.308], ["Mo", 3.342, 7.493, 9.605], ["Mo", 1.114, 9.02, 9.915], ["Mo", 3.342, 10.573, 10.216], ["Mo", 1.114, 0.878, 10.519], ["Mo", 3.342, 2.392, 10.833], ["Mo", 1.114, 3.961, 11.161], ["Mo", 3.342, 5.548, 11.434], ["Mo", 1.114, 7.03, 11.814], ["Mo", 3.342, 8.553, 12.158], ["Mo", 1.114, 10.213, 12.285], ["Mo", 3.342, 0.404, 12.743], ["Mo", 1.114, 1.899, 13.075], ["Mo", 3.342, 3.701, 13.137], ["Mo", 1.114, 8.506, 14.057], ["Mo", 3.342, 6.453, 14.097], ["Mo", 1.114, 4.24, 14.501], ["Mo", 3.342, 1.976, 14.924], ["Mo", 1.114, 11.074, 15.046], ["Mo", 3.342, 8.843, 15.416], ["Mo", 1.114, 6.591, 15.706], ["Mo", 3.342, 4.437, 16.028], ["Mo", 1.114, 2.218, 16.34], ["Mo", 3.342, -0.015, 16.61], ["Mo", 1.114, 9.062, 16.969], ["Mo", 3.342, 6.858, 17.266], ["Mo", 1.114, 4.643, 17.59], ["Mo", 3.342, 2.434, 17.919], ["Mo", 1.114, 0.222, 18.209], ["Mo", 3.342, 9.275, 18.51], ["Mo", 1.114, 7.069, 18.814], ["Mo", 3.342, 4.862, 19.148], ["Mo", 1.114, 2.651, 19.454], ["Mo", 3.342, 0.445, 19.745], ["Mo", 1.114, 9.497, 20.079], ["Mo", 3.342, 7.287, 20.391], ["Mo", 1.114, 5.078, 20.703], ["Mo", 3.342, 2.877, 21.02], ["Mo", 1.114, 0.667, 21.331], ["Mo", 3.342, 9.71, 21.636], ["Mo", 1.114, 7.508, 21.948], ["Mo", 3.342, 5.304, 22.266], ["Mo", 1.114, 3.102, 22.577], ["Mo", 3.342, 0.893, 22.879], ["Mo", 1.114, 9.933, 23.199], ["Mo", 3.342, 7.729, 23.51]], "upper_crystal": {"fills_the_heights_above_A": 23.667, "vectors_A": [[4.4559, 0.0, 0.0], [0.0, 11.2505, 0.0], [-2.2279, -2.206, 0.312]], "atoms_A": [["Mo", 3.342, 7.285, 20.391]]}}, "notes_on_the_results": {"doubts": ["In LAK: the program didn't reach its target for the k-points.", "In the transmission's longer slab r²SCAN leaves a force of 0.10 eV/Å on a relaxed atom."]}, "run_times": ["r²SCAN relaxation between two leads, in our DFT code (107 atoms): 15 s on one H200.", "r²SCAN transmission in our DFT code (159 atoms): 453 s on one H200.", "PBEsol transmission in our DFT code (159 atoms): 370 s on one H100.", "LAK transmission in our DFT code (159 atoms): 289 s on one H200."]}